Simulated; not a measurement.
{"fragment": "Rh(CH3)(CO)2", "formula": "RhC3H3O2", "face": "Rh(111)", "about": "Part of a network of reactions for the thermal atomic layer deposition of Rh on itself. The slab was cut from the crystal at rev-vdW-DF2's lattice (a = 3.811 Å), and is 6.6 Å thick, with its lowest 50% of atoms held. In rev-vdW-DF2's tests of this slab with Cl, CO and an adatom, a finer k-mesh than the energies' moved an energy of adsorption by up to 0.01 eV (0.6%), a wider cell (where the site was the same) by 0.04 eV (2.1%), and more held layers by 0.06 eV (3.0%), where the percentages are of those energies' mean size. The clean slab has no moment in rev-vdW-DF2, but r²SCAN+rVV10 has a magnetic state that is 3 meV an atom lower, which isn't used.", "method": "Plane-wave PAW DFT. rev-vdW-DF2 made the structures and vibrations, from starts that learned potentials proposed, and r²SCAN+rVV10, optB88-vdW and RPBE are single points on those structures. optB88-vdW is close kin to rev-vdW-DF2, so their agreement shows little, and RPBE has no dispersion, so it binds large fragments too weakly. A star marks what is adsorbed. Each fragment is alone in its cell on a clean face, where a film that grows is crowded and rough. Energies are electronic, with no zero-point energy unless they say so. The slab is Rh64, with its lowest 32 atoms held, in a cell of 1.01 nm² by 25 Å, with a dipole correction. Its k-mesh is 2×2 shifted for structures and 3×3 shifted for energies, which are extrapolated from a Gaussian smearing of 0.2 eV. Each energy had a search for lower electronic states. rev-vdW-DF2's also tested for a magnet, and the other methods have spin only where it found one. Free molecules and solids were relaxed in rev-vdW-DF2 too, in cells and meshes of their own, and each method has one cutoff for them and the slab. Atoms count as bonded within 1.22 times the sum of their covalent radii plus 0.1 Å, and hollows of different stacking aren't told apart. Wavenumbers are with the slab held still, so by the reduced mass the stretch of a bond to one of its atoms is too low, by up to about half where that atom is much the lighter.", "search": "The learned potential PET-MAD relaxed 112 starts, which were made by docking it at random sites. It then tried 96 changes to the lowest. Another learned potential relaxed 144 more starts. DFT relaxed 5 of the proposed structures.", "known_errors": ["Against 9 binding energies of H, O and small molecules on Ru, Rh and Ir, derived from measurements, the mean absolute error was 0.33 eV (29% of the mean size) in rev-vdW-DF2, 0.49 (43%) in r²SCAN+rVV10, 0.33 (29%) in optB88-vdW and 0.29 (25%) in RPBE. In rev-vdW-DF2, all of them were too strong. RPBE's error is mostly that of NH₃ and two alkanes, which it binds too weakly or not at all. In rev-vdW-DF2, 7 differences between them of over 0.2 eV (0.61 on average) were 25% off, and 100% had the right sign. So rev-vdW-DF2 missed our pass mark (0.2 eV and 25%, with differences under 50% off and 85% right in sign). Trends between faces are barely tested. No measured case had a halogen, a precursor or a large ligand, or was on Mo or a compound.", "In all 26 whole reactions that were checked against tabulated enthalpies (of metal halides, carbonyls and RuO₄), all four methods put the way from the gaseous precursor to the film too far uphill, by a mean 1.6 to 1.9 eV a molecule (47% to 57% of the mean size). Their spread doesn't show this error, and how it's shared among the steps is unknown.", "A random 75 early fragments were searched again, about three times as hard and from another seed. In rev-vdW-DF2 that found a state over 0.1 eV lower (3% of a mean formation energy) in 6 of them, by at most 0.8 eV. The larger ones among them had had about 50 to 65 starts on PET-MAD, where later ones have 112."], "first_starts_that_became_something_else_on_PET-MAD": {"Rh(CH3)(CO)* + CO*": 12, "Rh(CO)2* + CH3*": 2}, "formation_energy_eV": {"reaction": "Rh(solid) + 3 CH4(g) + 2 H2O(g) → Rh(CH3)(CO)2* + 6.5 H2(g)", "rev-vdW-DF2": 2.99, "r²SCAN+rVV10": 3.14, "optB88-vdW": 2.84, "RPBE": 4.22, "range": "1.38 eV, 42% of their mean size (0.30 eV without RPBE)", "signs": "agree"}, "in_rev-vdW-DF2": {"bonded": "Rh to 3 Rh; C to 3 Rh; C to 1 Rh", "bonds_to_the_slab_Å": {"Rh1–Rh(s)": [2.49, 2.64, 3.04], "C6–Rh(s)": [2.01, 2.04, 2.1], "C8–Rh(s)": [2.01]}, "own_bonds_Å": {"Rh1–C2": 2.04, "C2–H3": 1.11, "C2–H4": 1.1, "C2–H5": 1.1, "Rh1–O7": 2.21, "C6–O7": 1.24, "Rh1–C8": 1.94, "C8–O9": 1.18}, "bader_charge_e": -0.36, "bader_charges_e": {"Rh1": 0.44, "C2": -0.12, "H3": 0.03, "H4": 0.03, "H5": 0.02, "C6": 0.57, "O7": -1.07, "C8": 0.82, "O9": -1.08}, "work_function_eV": {"clean": 5.43, "with_it": 5.39}, "d_band_centre_of_the_bonded_atoms_when_clean_eV": -1.77, "largest_move_of_a_slab_atom_Å": 0.18, "wavenumbers_cm-1": "36 57 77 90 127 149 169 201 209 276 364 381 409 436 446 476 511 661 756 1147 1360 1391 1467 1793 2896 3008 3054", "poses_and_their_eV_above_it_on_the_structures_mesh": [["Rh to 3 Rh; C to 3 Rh; C to 1 Rh", 0.0], ["Rh to 3 Rh; C to 3 Rh; C to 1 Rh", 0.02], ["Rh to 3 Rh; C to 1 Rh (×2)", 0.17]], "structure_Å": "Rh1 0.00 0.00 2.22; C2 -1.34 0.94 3.43; H3 -1.06 0.51 4.41; H4 -1.13 2.01 3.38; H5 -2.39 0.72 3.20; C6 1.65 1.87 1.36; O7 1.46 1.63 2.55; C8 -1.12 -1.59 2.15; O9 -1.58 -2.36 2.92; Rh(s) 1.66 -1.28 0.02; Rh(s) 0.26 1.09 -0.01; Rh(s) -1.08 -1.27 0.17; Rh(s) 3.02 1.07 0.08; Rh(s) 1.63 3.45 0.10"}, "notes_on_the_results": {"doubts": ["It has a ligand that touches its Rh only by another atom than the usual C, which is 2.64 Å away."]}, "run_times": ["a search for a fragment's poses with the learned potential PET-MAD (73 atoms): 1,086 s on 16 vCPUs (Intel Xeon).", "relaxations with a learned potential, and not DFT (73 atoms): 33 s on one shared H100.", "rev-vdW-DF2 relaxation of a slab, 6 runs (64 to 73 atoms): 27 to 491 s each on 16 vCPUs (AMD EPYC, Intel Xeon).", "rev-vdW-DF2 single point on a slab, with a search for lower electronic states, 3 runs (64 to 73 atoms): 18 to 339 s each on 16 vCPUs (AMD EPYC).", "r²SCAN+rVV10 single point on a slab, with a search for lower electronic states, 2 runs (64 to 73 atoms): 101 to 171 s each on 16 vCPUs (AMD EPYC).", "optB88-vdW single point on a slab, with a search for lower electronic states, 2 runs (64 to 73 atoms): 40 to 238 s each on 16 vCPUs (AMD EPYC, Intel Xeon).", "RPBE single point on a slab, with a search for lower electronic states, 2 runs (64 to 73 atoms): 29 to 56 s each on 16 vCPUs (AMD EPYC).", "rev-vdW-DF2 force constants of an adsorbate by finite differences in the DFT code, 2 runs (73 atoms): 321 to 424 s each on 16 vCPUs (AMD EPYC)."]}